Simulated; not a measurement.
{"formula": "TiGeSe3", "space_group": "P-1", "property": "one free layer's structure and bands, and the energy to peel it off the crystal", "method": {"name": "r²SCAN+rVV10, with HSE06 for the gap that is marked so", "program": "dft", "known_error": "Layers with moments or a Hubbard U are all but untested against measurement, and in our tests of r²SCAN+rVV10 on others its exfoliation energies lay within the wide scatter of measurements for three crystals and 35% under the one measurement for a fourth, the gaps of 11 monolayers were on average a fifth narrower than tunnelling spectra give on a substrate (which itself narrows them), and the ionisation energies of three dichalcogenides were within 0.15 eV of the usual values on a substrate, so that with the narrow gaps their affinities came out 0.4 to 0.6 eV too large, while wide-gap BN's ionisation energy was 1.5 eV too small. Those tests were all without HSE06."}, "notes": ["The gap is called direct or indirect in the zone of the layer's magnetic cell.", "Here k is in the reciprocal vectors of the layer's cell.", "The layer's values leave out spin–orbit coupling.", "The free layer keeps the order of spins that it has within the crystal, and no other was tried.", "The shortest contact between the crystal's layers is Se–Se.", "The layer was relaxed with about 14 Å of vacuum between its images, keeping its symmetry, and wasn't tested for distortions or unstable vibrations. Its cell is converged to about 0.3% by its stress, with any steps made between relaxations in fixed cells.", "The space group and the ground state are the bulk crystal's, as are the sizes of the errors in the later notes, though their warnings about the method hold for the layer too.", "The remaining notes are on the crystal's structure and ground state.", "r²SCAN+rVV10 can choose the wrong magnetic order, or give one to a crystal that really has none."], "caution": "Some of these results are doubtful; see the notes after them.", "values": {"exfoliation_energy_meV_per_Å2": 19.7, "exfoliation_energy_meV_per_atom": 70, "layer_band_gap_eV": 0.37, "layer_gap_is_direct": null, "layer_least_direct_gap_eV": 0.44, "layer_least_direct_gap_at": "a point near k = (0.2, −0.33)", "layer_band_gap_hse06_eV": 1.55, "layer_ionisation_energy_eV": 5.17, "layer_electron_affinity_eV": 4.8, "layer_magnetic_order": "antiferromagnetic", "layer_thickness_between_outermost_nuclei_Å": 3.47, "layer_strain_when_freed_percent": -0.2, "layer_spacing_in_the_crystal_Å": 6.53, "shortest_contact_between_layers_Å": 3.76}, "structure": {"free_layer": {"layer_group_in_its_standard_setting": "p-1", "cell": {"a": 6.34, "b": 11.091, "gamma": 90.88}, "columns": ["element", "x", "y", "height_Å", "moment_within_its_sphere_μB"], "atoms": [["Ti", 0.2316, 0.5764, -0.001, 0.67], ["Ti", 0.7316, 0.0764, -0.001, -0.67], ["Ti", 0.2684, 0.9236, 0.001, -0.67], ["Ti", 0.7684, 0.4236, 0.001, 0.67], ["Ge", 0.2454, 0.2539, -1.173, 0.0], ["Ge", 0.7454, 0.7539, -1.173, 0.0], ["Ge", 0.2546, 0.2461, 1.173, 0.0], ["Ge", 0.7546, 0.7461, 1.173, 0.0], ["Se", 0.4265, 0.0733, -1.734, 0.03], ["Se", 0.9265, 0.5733, -1.734, -0.03], ["Se", 0.4309, 0.4349, -1.658, -0.02], ["Se", 0.9309, 0.9349, -1.658, 0.02], ["Se", 0.3814, 0.7518, -1.651, 0.01], ["Se", 0.8814, 0.2518, -1.651, -0.01], ["Se", 0.1186, 0.7482, 1.651, -0.01], ["Se", 0.6186, 0.2482, 1.651, 0.01], ["Se", 0.0691, 0.0651, 1.658, 0.02], ["Se", 0.5691, 0.5651, 1.658, -0.02], ["Se", 0.0735, 0.4267, 1.734, -0.03], ["Se", 0.5735, 0.9267, 1.734, 0.03]], "relaxed_in": "r²SCAN+rVV10"}, "bulk_crystal": {"cell": {"a": 6.35, "b": 6.358, "c": 7.46, "alpha": 64.99, "beta": 89.96, "gamma": 60.91}, "sites": [["Ti", "2i", 0.1551, 0.1542, 0.4986], ["Ge", "2i", 0.4347, 0.6246, 0.3198], ["Se", "2i", 0.0494, 0.6684, 0.2477], ["Se", "2i", 0.2301, 0.6832, 0.7636], ["Se", "2i", 0.4176, 0.0331, 0.2474]], "relaxed_in": "r²SCAN+rVV10", "starting_structure": "a calculated one from the Alexandria database"}}, "ground_state": {"method": "r²SCAN+rVV10", "program": "dft", "energy_above_hull_meV_per_atom": 72, "magnetic_order": "antiferromagnetic", "kind_of_order_is_decided_in_this_method": false}, "notes_on_the_results": {"notes": ["Those differ slightly, which adds to the error of any difference between the runs, and can by itself fail a check.", "The layer's gap comes out indirect, with its valence top at a point near k = (0.14, −0.42) and its conduction bottom at a point near k = (0.33, −0.11), but by under 0.1 eV, too little for the method to settle.", "In HSE06, by the DFT code, at the same positions and without spin–orbit coupling, the layer's gap is 1.55 eV. HSE06 was started in more than one way, since it can stay in whichever state of an open shell it begins with. The run that is given began from a filling of the orbitals that a search in PBEsol+U had found, with a U on the d or f orbitals in its semilocal first stage alone. It ends 1.3 meV per atom below the state that HSE06 reaches from r²SCAN+rVV10's moments alone, on the same structure, though in another build of the DFT code. Its orbitals have less symmetry than the structure, which wasn't relaxed in that state. A distortion would probably widen the gap, and an edge may lie at only some of the k-points that the structure makes equivalent. Another state of the electrons lies only 1.3 meV per atom above this one in HSE06, and has a gap of about 1.4 eV, so the result hangs on a very small difference in energy. The crystal's gap in HSE06 is 1.44 eV. In the crystal, another state of the electrons lies only 1.4 meV per atom above this one in HSE06, and has a gap of about 1.3 eV, so the result hangs on a very small difference in energy.", "The cell given is the layer's magnetic one, with 2 times the area of its chemical cell.", "The remaining notes are on the crystal's structure and ground state.", "The crystal's relaxation began in space group R-3 with 10 atoms in the primitive cell, and didn't keep that symmetry.", "Another structure of this formula, one built by analogy with a form of TiGeS₃, in space group Pnma, lies 62 meV per atom below the crystal.", "The magnetic order is undecided, since the states that were compared may fill their orbitals differently.", "Calculated moments can open a gap as narrow as this crystal's in one that is really a metal, as r²SCAN's do in TaSe₂, though a real gap may also be wider."]}, "run_times": {"this_property": ["r²SCAN+rVV10 single point, 11 runs (20 atoms, spin-polarised): from 18 s to 46 s (both of those: 90 k-points) on 16 vCPUs, summing to 5.4 min.", "r²SCAN+rVV10 relaxation in a fixed cell, 5 runs (20 atoms, 15 k-points, spin-polarised, cell with vacuum, 5 steps): 26 to 66 s each on 16 vCPUs, summing to 3.0 min.", "r²SCAN+rVV10 single point with band energies, 2 runs (20 atoms, 15 k-points, spin-polarised, cell with vacuum): 75 s (bands at 78 k-points) and 5.6 min (bands at 75 k-points) on 16 vCPUs.", "HSE06 single point with band energies (20 atoms, 4 k-points, bands at 5 k-points, spin-polarised, cell with vacuum): 71 s on 32 vCPUs (AMD EPYC).", "HSE06 single point with band energies (20 atoms, 18 k-points, bands at 3 k-points, spin-polarised): 4.0 min on 16 vCPUs (Intel Xeon).", "PBEsol+U single point, 2 runs (20 atoms, spin-polarised): 24 s (4 k-points, cell with vacuum) and 48 s (6 k-points) on 4 vCPUs (Intel Xeon).", "PBEsol+U single point, 2 runs (20 atoms, spin-polarised): 11 s (6 k-points) and 24 s (4 k-points, cell with vacuum) on 16 vCPUs (Intel Xeon).", "PBEsol+U search for the lowest filling of the orbitals, 2 runs (20 atoms, spin-polarised, light settings): 11 min (6 k-points) and 13 min (4 k-points, cell with vacuum) on 4 vCPUs (Intel Xeon).", "HSE06 single point with band energies (20 atoms, 4 k-points, bands at 5 k-points, spin-polarised, cell with vacuum): 1.8 h on 32 vCPUs (Intel Xeon).", "HSE06 single point with band energies (20 atoms, 18 k-points, bands at 3 k-points, spin-polarised): 2.7 h on 16 vCPUs (Intel Xeon).", "Together these used 108 vCPU-hours."]}}